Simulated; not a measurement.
{"series": "P on As in InAs", "what_changes": "the dopant's concentration, and with it the shape of its ordered array", "about": "These values are gathered from the members' own records, and the series may have further members that aren't given here. A pair of members is compared in the methods that have both. The methods disagree on it if two put it in opposite orders, each by more than any stated margin, and it's otherwise too close to tell if one is within that margin. Signs are counted likewise. A percentage is null where the mean size is within the margin. Agreement between methods doesn't show that they're right.", "quantities": [{"quantity": "free electrons for each dopant, with holes negative", "methods_and_checks": ["Plane-wave PAW calculations in VASP 6.6.1 (our patched build) of ordered supercells with the undoped lattice, on r²SCAN's structures (with rVV10 in a layered host), with no spin–orbit coupling. Our own script unfolds their bands onto the host's."], "members": [{"member": "1.56% of the As sites (2.8×10²⁰ cm⁻³)", "r²SCAN": 0.0, "TASK": 0.0, "LAK": 0.0}, {"member": "3.12% of the As sites (5.6×10²⁰ cm⁻³)", "HSE06": 0.0, "r²SCAN": 0.0, "TASK": 0.0, "LAK": 0.0}, {"member": "6.25% of the As sites (1.1×10²¹ cm⁻³)", "HSE06": 0.0, "r²SCAN": 0.0, "TASK": 0.0, "LAK": 0.0}], "agreement": {"margin": 0.15, "all methods": {"on_each_member's_sign": {"agree": 0, "disagree": 0, "too_close_to_tell": 3}, "on_each_pair's_order": {"agree": 0, "disagree": 0, "too_close_to_tell": 3}}, "TASK against r²SCAN": {"on_each_member's_sign": {"agree": 0, "disagree": 0, "too_close_to_tell": 3}, "on_each_pair's_order": {"agree": 0, "disagree": 0, "too_close_to_tell": 3}, "mean_difference": 0.0, "mean_absolute_difference_as_percent_of_the_mean_size": null, "mean_absolute_difference_in_changes_between_members_as_percent_of_their_mean_size": null}, "LAK against r²SCAN": {"on_each_member's_sign": {"agree": 0, "disagree": 0, "too_close_to_tell": 3}, "on_each_pair's_order": {"agree": 0, "disagree": 0, "too_close_to_tell": 3}, "mean_difference": 0.0, "mean_absolute_difference_as_percent_of_the_mean_size": null, "mean_absolute_difference_in_changes_between_members_as_percent_of_their_mean_size": null}, "HSE06 against r²SCAN": {"on_each_member's_sign": {"agree": 0, "disagree": 0, "too_close_to_tell": 2}, "on_each_pair's_order": {"agree": 0, "disagree": 0, "too_close_to_tell": 1}, "mean_difference": 0.0, "mean_absolute_difference_as_percent_of_the_mean_size": null, "mean_absolute_difference_in_changes_between_members_as_percent_of_their_mean_size": null}}}, {"quantity": "the gap between the cell's own filled and empty bands, at the undoped lattice, in eV"}, {"quantity": "the change in the gap between the host's band edges, at the undoped lattice, in eV", "methods_and_checks": ["Plane-wave PAW calculations in VASP 6.6.1 (our patched build) of ordered supercells with the undoped lattice, on r²SCAN's structures (with rVV10 in a layered host), with no spin–orbit coupling. Our own script unfolds their bands onto the host's. None of these functionals has the carriers' dynamical screening, which narrows a real doped crystal's gap, and only the hybrid has part of their exchange. The gap's narrowing by carriers missed our check: for Si in β-Ga₂O₃ and Zn in GaAs, HSE06 gave only about 12% of that inferred from measurements, and the meta-GGAs about 5%. For 11 isovalent dopants in tetrahedral hosts and In₂O₃, HSE06's change of gap, with the lattice free, always had the measured sign, and a median error of 0.02 eV, or 18% (15 to 34% in the meta-GGAs). It missed our check on the differences between one host's dopants. The array's shape matters. For 147 dopants in two shapes of cell, scaled to one concentration, r²SCAN's change of gap differed by a median of 0.012 eV (28% of it), and for one in ten by over 0.04 eV, or more than its own size. The edges are the host's own, at Γ and at Γ, and each is the mean of any states that the dopant splits, at one k-point of the cell. Its own states, a split-off one or another valley may lie further into the gap."], "members": [{"member": "1.56% of the As sites (2.8×10²⁰ cm⁻³)", "r²SCAN": 0.005, "TASK": 0.007, "LAK": 0.004}, {"member": "3.12% of the As sites (5.6×10²⁰ cm⁻³)", "HSE06": 0.01, "r²SCAN": 0.01, "TASK": 0.014, "LAK": 0.009}, {"member": "6.25% of the As sites (1.1×10²¹ cm⁻³)", "HSE06": 0.022, "r²SCAN": 0.021, "TASK": 0.03, "LAK": 0.02}], "agreement": {"margin": 0.01, "all methods": {"on_each_member's_sign": {"agree": 1, "disagree": 0, "too_close_to_tell": 2}, "on_each_pair's_order": {"agree": 2, "disagree": 0, "too_close_to_tell": 1}}, "TASK against r²SCAN": {"on_each_member's_sign": {"agree": 1, "disagree": 0, "too_close_to_tell": 2}, "on_each_pair's_order": {"agree": 2, "disagree": 0, "too_close_to_tell": 1}, "mean_difference": 0.005, "mean_absolute_difference_as_percent_of_the_mean_size": 41.7, "mean_absolute_difference_in_changes_between_members_as_percent_of_their_mean_size": 43.7}, "LAK against r²SCAN": {"on_each_member's_sign": {"agree": 1, "disagree": 0, "too_close_to_tell": 2}, "on_each_pair's_order": {"agree": 2, "disagree": 0, "too_close_to_tell": 1}, "mean_difference": -0.001, "mean_absolute_difference_as_percent_of_the_mean_size": 8.3, "mean_absolute_difference_in_changes_between_members_as_percent_of_their_mean_size": 0.0}, "HSE06 against r²SCAN": {"on_each_member's_sign": {"agree": 1, "disagree": 0, "too_close_to_tell": 1}, "on_each_pair's_order": {"agree": 1, "disagree": 0}, "mean_difference": 0.0005, "mean_absolute_difference_as_percent_of_the_mean_size": 3.2, "mean_absolute_difference_in_changes_between_members_as_percent_of_their_mean_size": 9.1}}}, {"quantity": "the change in the gap once the lattice is free, in eV", "methods_and_checks": ["Plane-wave PAW calculations in VASP 6.6.1 (our patched build) of ordered supercells with the undoped lattice, on r²SCAN's structures (with rVV10 in a layered host), with no spin–orbit coupling. Our own script unfolds their bands onto the host's. None of these functionals has the carriers' dynamical screening, which narrows a real doped crystal's gap, and only the hybrid has part of their exchange. The gap's narrowing by carriers missed our check: for Si in β-Ga₂O₃ and Zn in GaAs, HSE06 gave only about 12% of that inferred from measurements, and the meta-GGAs about 5%. For 11 isovalent dopants in tetrahedral hosts and In₂O₃, HSE06's change of gap, with the lattice free, always had the measured sign, and a median error of 0.02 eV, or 18% (15 to 34% in the meta-GGAs). It missed our check on the differences between one host's dopants. The array's shape matters. For 147 dopants in two shapes of cell, scaled to one concentration, r²SCAN's change of gap differed by a median of 0.012 eV (28% of it), and for one in ten by over 0.04 eV, or more than its own size. The edges are the host's own, at Γ and at Γ, and each is the mean of any states that the dopant splits, at one k-point of the cell. Its own states, a split-off one or another valley may lie further into the gap. To that is added the undoped host's change of gap, in r²SCAN, under the strain that would free the doped cell."], "members": [{"member": "1.56% of the As sites (2.8×10²⁰ cm⁻³)", "r²SCAN": 0.013, "TASK": 0.016, "LAK": 0.013}, {"member": "3.12% of the As sites (5.6×10²⁰ cm⁻³)", "HSE06": 0.028, "r²SCAN": 0.027, "TASK": 0.032, "LAK": 0.027}, {"member": "6.25% of the As sites (1.1×10²¹ cm⁻³)", "HSE06": 0.056, "r²SCAN": 0.055, "TASK": 0.064, "LAK": 0.054}], "agreement": {"margin": 0.01, "all methods": {"on_each_member's_sign": {"agree": 3, "disagree": 0}, "on_each_pair's_order": {"agree": 3, "disagree": 0}}, "TASK against r²SCAN": {"on_each_member's_sign": {"agree": 3, "disagree": 0}, "on_each_pair's_order": {"agree": 3, "disagree": 0}, "mean_difference": 0.00567, "mean_absolute_difference_as_percent_of_the_mean_size": 17.9, "mean_absolute_difference_in_changes_between_members_as_percent_of_their_mean_size": 14.3}, "LAK against r²SCAN": {"on_each_member's_sign": {"agree": 3, "disagree": 0}, "on_each_pair's_order": {"agree": 3, "disagree": 0}, "mean_difference": -0.000333, "mean_absolute_difference_as_percent_of_the_mean_size": 1.1, "mean_absolute_difference_in_changes_between_members_as_percent_of_their_mean_size": 2.4}, "HSE06 against r²SCAN": {"on_each_member's_sign": {"agree": 2, "disagree": 0}, "on_each_pair's_order": {"agree": 1, "disagree": 0}, "mean_difference": 0.001, "mean_absolute_difference_as_percent_of_the_mean_size": 2.4, "mean_absolute_difference_in_changes_between_members_as_percent_of_their_mean_size": 0.0}}}, {"quantity": "the lattice's mean linear strain over the dopants' density, in Å³", "methods_and_checks": ["r²SCAN in VASP 6.6.1 (our patched build): the stress of an ordered supercell, relaxed at the undoped lattice, over the host's stiffness. Against measured lattices, for 17 dopants in Si, Ge, diamond, GaAs, GaSb and two oxides, the median error in the strain over the dopants' density was 0.25 Å³, or 9%, with every sign right, which passed our check. In those oxides, Nb's in SrTiO₃ was 1% too large, and Sn's in In₂O₃ 37% too small. It has no layered host."], "members": [{"member": "1.56% of the As sites (2.8×10²⁰ cm⁻³)", "r²SCAN": -1.88}, {"member": "3.12% of the As sites (5.6×10²⁰ cm⁻³)", "r²SCAN": -1.89}, {"member": "6.25% of the As sites (1.1×10²¹ cm⁻³)", "r²SCAN": -1.87}]}]}